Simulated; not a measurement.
{"series": "A free film of a compound in the phase polar orthorhombic (Pca2₁) with (111) faces, 6 layers of cations thick, at its crystal's own lattice, with 1 × (OH⁻ added on the polarisation's positive face and H⁺ added on its negative one) in the cell, doped with 1 × (1 Ti for the host's cation) in the cell", "what_changes": "the compound", "about": "These values are gathered from the members' own records, and the series may have further members that aren't given here. A pair of members is compared in the methods that have both. The methods disagree on it if two put it in opposite orders, each by more than any stated margin, and it's otherwise too close to tell if one is within that margin. Signs are counted likewise. A percentage is null where the mean size is within the margin. Agreement between methods doesn't show that they're right.", "quantities": [{"quantity": "the segregation energy from the middle to the top layer, in eV for each atom of the first-named dopant", "methods_and_checks": ["Single points, in VASP unless another code is named, on r²SCAN+rVV10 structures that the learned potential PET-MAD searched, at 0 K with static nuclei. One-shot HSE06 is HSE06's energy and levels on r²SCAN+rVV10's orbitals, without self-consistency. Each member is in the lowest form that was found to keep its phase and its dopants' depth, and their sites in those needn't be alike. r²SCAN+rVV10's segregation energies, against 4 estimated from annealed surfaces (Y in ZrO2 and Al2O3, Ca in MgO and Mg in Al2O3): 143% off on average (our mark is 50%), and 3 are too large in size; 4 of 4 have the right sign. This missed our marks. Their trends across dopants, and the solution energies, are unchecked. A search with twice the effort, from another seed, found a lower form, by over 0.05 eV a cell, in 3 of 35 of the dopants' depths that keep their phase. The largest gain was 1.05 eV a cell, or 70% of their mean solution energy."], "members": [{"member": "HfO2", "note": "Its top is the polarisation's negative face.", "r²SCAN+rVV10": -0.293, "r²SCAN": -0.29, "PBEsol": -0.267, "LDA": -0.236, "one-shot HSE06": -0.284}, {"member": "ZrO2", "note": "Its top is the polarisation's negative face.", "r²SCAN+rVV10": -0.243, "r²SCAN": -0.237, "PBEsol": -0.228, "LDA": -0.219, "one-shot HSE06": -0.23}, {"member": "Hf0.5Zr0.5O2", "note": "Its top is the polarisation's negative face.", "r²SCAN+rVV10": -0.303, "r²SCAN": -0.294, "PBEsol": -0.269, "LDA": -0.257, "one-shot HSE06": -0.282}], "agreement": {"margin": 0.03, "all methods": {"on_each_member's_sign": {"agree": 3, "disagree": 0}, "on_each_pair's_order": {"agree": 1, "disagree": 0, "too_close_to_tell": 2}}, "r²SCAN against r²SCAN+rVV10": {"on_each_member's_sign": {"agree": 3, "disagree": 0}, "on_each_pair's_order": {"agree": 2, "disagree": 0, "too_close_to_tell": 1}, "mean_difference": 0.006, "mean_absolute_difference_as_percent_of_the_mean_size": 2.1, "mean_absolute_difference_in_changes_between_members_as_percent_of_their_mean_size": 10.0}, "PBEsol against r²SCAN+rVV10": {"on_each_member's_sign": {"agree": 3, "disagree": 0}, "on_each_pair's_order": {"agree": 2, "disagree": 0, "too_close_to_tell": 1}, "mean_difference": 0.025, "mean_absolute_difference_as_percent_of_the_mean_size": 8.9, "mean_absolute_difference_in_changes_between_members_as_percent_of_their_mean_size": 31.7}, "LDA against r²SCAN+rVV10": {"on_each_member's_sign": {"agree": 3, "disagree": 0}, "on_each_pair's_order": {"agree": 1, "disagree": 0, "too_close_to_tell": 2}, "mean_difference": 0.0423, "mean_absolute_difference_as_percent_of_the_mean_size": 15.1, "mean_absolute_difference_in_changes_between_members_as_percent_of_their_mean_size": 55.0}, "one-shot HSE06 against r²SCAN+rVV10": {"on_each_member's_sign": {"agree": 3, "disagree": 0}, "on_each_pair's_order": {"agree": 2, "disagree": 0, "too_close_to_tell": 1}, "mean_difference": 0.0143, "mean_absolute_difference_as_percent_of_the_mean_size": 5.1, "mean_absolute_difference_in_changes_between_members_as_percent_of_their_mean_size": 20.0}}}, {"quantity": "the segregation energy from the middle to the bottom layer, in eV for each atom of the first-named dopant", "methods_and_checks": ["Single points, in VASP unless another code is named, on r²SCAN+rVV10 structures that the learned potential PET-MAD searched, at 0 K with static nuclei. One-shot HSE06 is HSE06's energy and levels on r²SCAN+rVV10's orbitals, without self-consistency. Each member is in the lowest form that was found to keep its phase and its dopants' depth, and their sites in those needn't be alike. r²SCAN+rVV10's segregation energies, against 4 estimated from annealed surfaces (Y in ZrO2 and Al2O3, Ca in MgO and Mg in Al2O3): 143% off on average (our mark is 50%), and 3 are too large in size; 4 of 4 have the right sign. This missed our marks. Their trends across dopants, and the solution energies, are unchecked. A search with twice the effort, from another seed, found a lower form, by over 0.05 eV a cell, in 3 of 35 of the dopants' depths that keep their phase. The largest gain was 1.05 eV a cell, or 70% of their mean solution energy."], "members": [{"member": "HfO2", "note": "Its top is the polarisation's negative face.", "r²SCAN+rVV10": -0.395, "r²SCAN": -0.382, "PBEsol": -0.354, "LDA": -0.35, "one-shot HSE06": -0.395}, {"member": "ZrO2", "note": "Its top is the polarisation's negative face.", "r²SCAN+rVV10": -0.34, "r²SCAN": -0.324, "PBEsol": -0.325, "LDA": -0.355, "one-shot HSE06": -0.371}, {"member": "Hf0.5Zr0.5O2", "note": "Its top is the polarisation's negative face.", "r²SCAN+rVV10": -0.389, "r²SCAN": -0.376, "PBEsol": -0.354, "LDA": -0.376, "one-shot HSE06": -0.416}], "agreement": {"margin": 0.03, "all methods": {"on_each_member's_sign": {"agree": 3, "disagree": 0}, "on_each_pair's_order": {"agree": 0, "disagree": 0, "too_close_to_tell": 3}}, "r²SCAN against r²SCAN+rVV10": {"on_each_member's_sign": {"agree": 3, "disagree": 0}, "on_each_pair's_order": {"agree": 2, "disagree": 0, "too_close_to_tell": 1}, "mean_difference": 0.014, "mean_absolute_difference_as_percent_of_the_mean_size": 3.7, "mean_absolute_difference_in_changes_between_members_as_percent_of_their_mean_size": 5.5}, "PBEsol against r²SCAN+rVV10": {"on_each_member's_sign": {"agree": 3, "disagree": 0}, "on_each_pair's_order": {"agree": 0, "disagree": 0, "too_close_to_tell": 3}, "mean_difference": 0.0303, "mean_absolute_difference_as_percent_of_the_mean_size": 8.1, "mean_absolute_difference_in_changes_between_members_as_percent_of_their_mean_size": 47.3}, "LDA against r²SCAN+rVV10": {"on_each_member's_sign": {"agree": 3, "disagree": 0}, "on_each_pair's_order": {"agree": 0, "disagree": 0, "too_close_to_tell": 3}, "mean_difference": 0.0143, "mean_absolute_difference_as_percent_of_the_mean_size": 6.5, "mean_absolute_difference_in_changes_between_members_as_percent_of_their_mean_size": 109.1}, "one-shot HSE06 against r²SCAN+rVV10": {"on_each_member's_sign": {"agree": 3, "disagree": 0}, "on_each_pair's_order": {"agree": 1, "disagree": 0, "too_close_to_tell": 2}, "mean_difference": -0.0193, "mean_absolute_difference_as_percent_of_the_mean_size": 5.2, "mean_absolute_difference_in_changes_between_members_as_percent_of_their_mean_size": 56.4}}}, {"quantity": "the solution energy in the middle, against the dopants' and the host's own compounds, in eV for each atom of the first-named dopant", "methods_and_checks": ["Single points, in VASP unless another code is named, on r²SCAN+rVV10 structures that the learned potential PET-MAD searched, at 0 K with static nuclei. One-shot HSE06 is HSE06's energy and levels on r²SCAN+rVV10's orbitals, without self-consistency. Each member is in the lowest form that was found to keep its phase and its dopants' depth, and their sites in those needn't be alike. r²SCAN+rVV10's segregation energies, against 4 estimated from annealed surfaces (Y in ZrO2 and Al2O3, Ca in MgO and Mg in Al2O3): 143% off on average (our mark is 50%), and 3 are too large in size; 4 of 4 have the right sign. This missed our marks. Their trends across dopants, and the solution energies, are unchecked. A search with twice the effort, from another seed, found a lower form, by over 0.05 eV a cell, in 3 of 35 of the dopants' depths that keep their phase. The largest gain was 1.05 eV a cell, or 70% of their mean solution energy."], "members": [{"member": "HfO2", "note": "Its top is the polarisation's negative face.", "r²SCAN+rVV10": 0.396, "r²SCAN": 0.398, "PBEsol": 0.348, "LDA": 0.365, "one-shot HSE06": 0.461}, {"member": "ZrO2", "note": "Its top is the polarisation's negative face.", "r²SCAN+rVV10": 0.437, "r²SCAN": 0.423, "PBEsol": 0.389, "LDA": 0.447, "one-shot HSE06": 0.48}, {"member": "Hf0.5Zr0.5O2", "note": "Its top is the polarisation's negative face.", "r²SCAN+rVV10": 0.393, "r²SCAN": 0.394, "PBEsol": 0.347, "LDA": 0.371, "one-shot HSE06": 0.457}], "agreement": {"margin": 0.03, "all methods": {"on_each_member's_sign": {"agree": 3, "disagree": 0}, "on_each_pair's_order": {"agree": 0, "disagree": 0, "too_close_to_tell": 3}}, "r²SCAN against r²SCAN+rVV10": {"on_each_member's_sign": {"agree": 3, "disagree": 0}, "on_each_pair's_order": {"agree": 0, "disagree": 0, "too_close_to_tell": 3}, "mean_difference": -0.00367, "mean_absolute_difference_as_percent_of_the_mean_size": 1.4, "mean_absolute_difference_in_changes_between_members_as_percent_of_their_mean_size": null}, "PBEsol against r²SCAN+rVV10": {"on_each_member's_sign": {"agree": 3, "disagree": 0}, "on_each_pair's_order": {"agree": 2, "disagree": 0, "too_close_to_tell": 1}, "mean_difference": -0.0473, "mean_absolute_difference_as_percent_of_the_mean_size": 11.6, "mean_absolute_difference_in_changes_between_members_as_percent_of_their_mean_size": null}, "LDA against r²SCAN+rVV10": {"on_each_member's_sign": {"agree": 3, "disagree": 0}, "on_each_pair's_order": {"agree": 2, "disagree": 0, "too_close_to_tell": 1}, "mean_difference": -0.0143, "mean_absolute_difference_as_percent_of_the_mean_size": 5.1, "mean_absolute_difference_in_changes_between_members_as_percent_of_their_mean_size": null}, "one-shot HSE06 against r²SCAN+rVV10": {"on_each_member's_sign": {"agree": 3, "disagree": 0}, "on_each_pair's_order": {"agree": 0, "disagree": 0, "too_close_to_tell": 3}, "mean_difference": 0.0573, "mean_absolute_difference_as_percent_of_the_mean_size": 14.0, "mean_absolute_difference_in_changes_between_members_as_percent_of_their_mean_size": null}}}, {"quantity": "the solution energy in the top layer, against the dopants' and the host's own compounds, in eV for each atom of the first-named dopant", "methods_and_checks": ["Single points, in VASP unless another code is named, on r²SCAN+rVV10 structures that the learned potential PET-MAD searched, at 0 K with static nuclei. One-shot HSE06 is HSE06's energy and levels on r²SCAN+rVV10's orbitals, without self-consistency. Each member is in the lowest form that was found to keep its phase and its dopants' depth, and their sites in those needn't be alike. r²SCAN+rVV10's segregation energies, against 4 estimated from annealed surfaces (Y in ZrO2 and Al2O3, Ca in MgO and Mg in Al2O3): 143% off on average (our mark is 50%), and 3 are too large in size; 4 of 4 have the right sign. This missed our marks. Their trends across dopants, and the solution energies, are unchecked. A search with twice the effort, from another seed, found a lower form, by over 0.05 eV a cell, in 3 of 35 of the dopants' depths that keep their phase. The largest gain was 1.05 eV a cell, or 70% of their mean solution energy."], "members": [{"member": "HfO2", "note": "Its top is the polarisation's negative face.", "r²SCAN+rVV10": 0.104, "r²SCAN": 0.108, "PBEsol": 0.081, "LDA": 0.129, "one-shot HSE06": 0.177}, {"member": "ZrO2", "note": "Its top is the polarisation's negative face.", "r²SCAN+rVV10": 0.194, "r²SCAN": 0.186, "PBEsol": 0.16, "LDA": 0.229, "one-shot HSE06": 0.25}, {"member": "Hf0.5Zr0.5O2", "note": "Its top is the polarisation's negative face.", "r²SCAN+rVV10": 0.09, "r²SCAN": 0.1, "PBEsol": 0.078, "LDA": 0.113, "one-shot HSE06": 0.174}], "agreement": {"margin": 0.03, "all methods": {"on_each_member's_sign": {"agree": 3, "disagree": 0}, "on_each_pair's_order": {"agree": 2, "disagree": 0, "too_close_to_tell": 1}}, "r²SCAN against r²SCAN+rVV10": {"on_each_member's_sign": {"agree": 3, "disagree": 0}, "on_each_pair's_order": {"agree": 2, "disagree": 0, "too_close_to_tell": 1}, "mean_difference": 0.002, "mean_absolute_difference_as_percent_of_the_mean_size": 5.7, "mean_absolute_difference_in_changes_between_members_as_percent_of_their_mean_size": 17.3}, "PBEsol against r²SCAN+rVV10": {"on_each_member's_sign": {"agree": 3, "disagree": 0}, "on_each_pair's_order": {"agree": 2, "disagree": 0, "too_close_to_tell": 1}, "mean_difference": -0.023, "mean_absolute_difference_as_percent_of_the_mean_size": 17.8, "mean_absolute_difference_in_changes_between_members_as_percent_of_their_mean_size": 21.2}, "LDA against r²SCAN+rVV10": {"on_each_member's_sign": {"agree": 3, "disagree": 0}, "on_each_pair's_order": {"agree": 2, "disagree": 0, "too_close_to_tell": 1}, "mean_difference": 0.0277, "mean_absolute_difference_as_percent_of_the_mean_size": 21.4, "mean_absolute_difference_in_changes_between_members_as_percent_of_their_mean_size": 11.5}, "one-shot HSE06 against r²SCAN+rVV10": {"on_each_member's_sign": {"agree": 3, "disagree": 0}, "on_each_pair's_order": {"agree": 2, "disagree": 0, "too_close_to_tell": 1}, "mean_difference": 0.071, "mean_absolute_difference_as_percent_of_the_mean_size": 54.9, "mean_absolute_difference_in_changes_between_members_as_percent_of_their_mean_size": 26.9}}}, {"quantity": "the change in the top's vacuum level over the bottom's, with the dopants in the top layer, in eV", "methods_and_checks": ["Single points, in VASP unless another code is named, on r²SCAN+rVV10 structures that the learned potential PET-MAD searched, at 0 K with static nuclei. One-shot HSE06 is HSE06's energy and levels on r²SCAN+rVV10's orbitals, without self-consistency. Each member is in the lowest form that was found to keep its phase and its dopants' depth, and their sites in those needn't be alike. It hasn't been checked against measurements. A search with twice the effort, from another seed, found a lower form, by over 0.05 eV a cell, in 3 of 35 of the dopants' depths that keep their phase. The largest gain was 1.05 eV a cell, or 70% of their mean solution energy. With hydrogen on the faces, the levels depend on which of several nearly tied arrangements is lowest. In 33 of our first 94 watered films with several forms, those within 0.1 eV of each other differed by over 0.5 eV in the vacuum's step, and by up to 1.9 eV, or 30% of an ionisation energy. A doped film often has several nearly tied forms, and which is lowest can change the vacuum's step by 1 eV, or as much as its whole size."], "members": [{"member": "HfO2", "note": "Its top is the polarisation's negative face.", "r²SCAN+rVV10": 0.11, "r²SCAN": 0.11, "PBEsol": 0.1, "LDA": 0.1}, {"member": "ZrO2", "note": "Its top is the polarisation's negative face.", "r²SCAN+rVV10": 0.12, "r²SCAN": 0.12, "PBEsol": 0.11, "LDA": 0.11}, {"member": "Hf0.5Zr0.5O2", "note": "Its top is the polarisation's negative face.", "r²SCAN+rVV10": 0.12, "r²SCAN": 0.12, "PBEsol": 0.11, "LDA": 0.11}], "agreement": {"margin": 0.05, "all methods": {"on_each_member's_sign": {"agree": 3, "disagree": 0}, "on_each_pair's_order": {"agree": 0, "disagree": 0, "too_close_to_tell": 3}}, "r²SCAN against r²SCAN+rVV10": {"on_each_member's_sign": {"agree": 3, "disagree": 0}, "on_each_pair's_order": {"agree": 0, "disagree": 0, "too_close_to_tell": 3}, "mean_difference": 0.0, "mean_absolute_difference_as_percent_of_the_mean_size": 0.0, "mean_absolute_difference_in_changes_between_members_as_percent_of_their_mean_size": null}, "PBEsol against r²SCAN+rVV10": {"on_each_member's_sign": {"agree": 3, "disagree": 0}, "on_each_pair's_order": {"agree": 0, "disagree": 0, "too_close_to_tell": 3}, "mean_difference": -0.01, "mean_absolute_difference_as_percent_of_the_mean_size": 8.6, "mean_absolute_difference_in_changes_between_members_as_percent_of_their_mean_size": null}, "LDA against r²SCAN+rVV10": {"on_each_member's_sign": {"agree": 3, "disagree": 0}, "on_each_pair's_order": {"agree": 0, "disagree": 0, "too_close_to_tell": 3}, "mean_difference": -0.01, "mean_absolute_difference_as_percent_of_the_mean_size": 8.6, "mean_absolute_difference_in_changes_between_members_as_percent_of_their_mean_size": null}}}]}